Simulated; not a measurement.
{"formula": "CdTe", "space_group": "F-43m", "property": "a dopant's or impurity's charge states, levels and formation energy", "of": {"defect": "interstitial Mo"}, "series": ["Guests between the atoms in CdTe (F-43m)", "Mo between the atoms in different crystals"], "results": {"r²SCAN+rVV10": {"method": {"name": "r²SCAN+rVV10 supercell at one k-point, searched from several starting structures in PBEsol, corrected for its size, and set against HSE06's band edges, with the energies of the states that are stable or nearly so from a larger supercell of 128 atoms at four k-points", "program": "VASP 6.6.1 for the supercells and the alignment of the band edges, and our DFT code for the host's permittivities, gap in HSE06 and competing phases, with our own scripts for the search, the relaxations and the size correction", "known_error": "As it's run here, against 10 measured levels of interstitials (all in Si or Ge), this method was 0.08 eV off on average, or 7% of the gap (18% at worst), where guessing mid-gap is 27% off. Any that it didn't find in the gap (2) count as at its edge. That passed our mark. As it's run here, against 33 measured levels of 4d and 5d metals on a site (21 in Si or Ge), this method was 0.18 eV off on average, or 14% of the gap (35% at worst), and mostly too high, where guessing mid-gap is 26% off. Any that it didn't find in the gap (5) count as at its edge. That passed our mark. The tests of the method as it's run here weren't blind: the calculation, and our rules for which values count, were refined after results on those cases had been seen, though nothing was fitted to them. Formation energies were checked only for 8 interstitial 3d metals in Si, and were 0.43 eV (16%) from measured ones on average, and mostly too low.", "formation_energies": "They are VASP's, all lowered by 0.07 eV, which is our DFT code's difference from it on single points at a charge of +1, each with its own elements. That is because VASP's PAW files here are lighter."}, "values": {"host_band_gap_in_HSE06_eV": 1.57, "stable_charges": [3, 2, 1, 0], "further_charges_may_be_stable": true, "transition_levels": [{"charges": "+3/+2", "above_valence_band_eV": 0.17, "below_conduction_band_eV": 1.4}, {"charges": "+2/+1", "above_valence_band_eV": 0.64, "below_conduction_band_eV": 0.93}, {"charges": "+1/0", "above_valence_band_eV": null, "below_conduction_band_eV": null}], "formation_energy_with_fermi_level_at_valence_band_top_eV": {"+4": 2.11, "+3": 1.74, "+2": 1.91, "+1": 2.55, "0": null}, "formation_energy_with_fermi_level_in_mid_gap_eV": 3.33, "growth_for_these_energies": {"favours_the_defect": "most", "chemical_potentials_from_elements_at_0_K_eV": {"Mo": 0.0}, "in_equilibrium_with": ["elemental Mo"]}, "unpaired_electrons": {"+3": 3, "+2": 4, "+1": 5}, "capture_of_a_carrier": {"check_of_the_relaxation_energy": {"method": "r²SCAN+rVV10 in VASP, on its own structures, corrected for each cell's size", "in_the_first_supercell_at_one_k_point_eV": 0.55, "in_128_atoms_with_four_k_points_eV": 0.56}, "charge_before": 2, "captures": "electron", "zero_phonon_line_eV": 0.93, "relaxation_energy_eV": 0.55, "mean_phonon_energy_meV": null, "huang_rhys_factor": null, "classical_barrier_to_nonradiative_capture_eV": null, "emission_peak_if_radiative_eV": null, "emission_width_at_300_K_eV": null}}, "bader_charges": {"method": "Bader's partition of r²SCAN+rVV10's density in our DFT code, on VASP's structures and spins, in units of e. They are usually much smaller than formal charges.", "by_the_cell's_charge": {"+3": {"guest": 0.96, "nearest_neighbours": [{"element": "Cd", "count": 4, "mean_charge": 0.6, "in_the_perfect_crystal": 0.61}, {"element": "Te", "count": 6, "mean_charge": -0.61, "in_the_perfect_crystal": -0.61}]}, "+2": {"guest": 0.8, "nearest_neighbours": [{"element": "Cd", "count": 4, "mean_charge": 0.58, "in_the_perfect_crystal": 0.61}, {"element": "Te", "count": 5, "mean_charge": -0.63, "in_the_perfect_crystal": -0.61}]}, "+1": {"guest": 0.52, "nearest_neighbours": [{"element": "Cd", "count": 5, "mean_charge": 0.6, "in_the_perfect_crystal": 0.61}, {"element": "Te", "count": 4, "mean_charge": -0.65, "in_the_perfect_crystal": -0.61}]}}}, "second_code": {"method": "Our DFT code repeated the stable states in r²SCAN+rVV10 as single points on VASP's structures and spins, with its own PAW files and its own energies of the elements. It then searched each for a lower electronic state, with the spin free and the atoms held. The structures, the band edges, any change in a larger supercell and any hydrogen-like estimate are taken from the first calculation, so those aren't checked.", "levels_above_valence_band": {"(+3/+2)": {"VASP_eV": 0.17, "dft_eV": 0.19, "difference_as_percent_of_the_gap": 1.0}, "(+2/+1)": {"VASP_eV": 0.64, "dft_eV": 0.66, "difference_as_percent_of_the_gap": 1.2}}, "formation_energy_from_the_elements_in_mid_gap": {"VASP_eV": 3.4, "dft_eV": 3.33, "difference_as_percent": -2.1}, "search_by_charge": {"+3": "It found no state more than 0.05 eV lower.", "+2": "It found no state more than 0.05 eV lower.", "+1": "It found no state more than 0.05 eV lower."}}}, "HSE06": {"method": {"name": "HSE06 supercell at one k-point, with the atoms relaxed from where r²SCAN+rVV10 left them after a search in PBEsol, and corrected for its size, with r²SCAN+rVV10's changes of energy in a larger supercell of 128 atoms at four k-points", "program": "Our DFT code, after the semilocal runs in VASP 6.6.1, with our own scripts for the search, the relaxations and the size correction", "known_error": "As it's run here, against 9 measured levels of interstitials (all in Si or Ge), this method was 0.13 eV off on average, or 12% of the gap (28% at worst), where guessing mid-gap is 26% off. Any that it didn't find in the gap (2) count as at its edge. That missed our pass mark, since it lacked over a fifth of the levels. It gave no value for 1 more. As it's run here, against 33 measured levels of 4d and 5d metals on a site (21 in Si or Ge), this method was 0.12 eV off on average, or 10% of the gap (32% at worst), and mostly too high, where guessing mid-gap is 26% off. Any that it didn't find in the gap (6) count as at its edge. That passed our mark. The tests of the method as it's run here weren't blind: the calculation, and our rules for which values count, were refined after results on those cases had been seen, though nothing was fitted to them."}, "values": {"host_band_gap_eV": 1.57, "stable_charges": [3, 2, 1, 0], "further_charges_may_be_stable": true, "transition_levels": [{"charges": "+3/+2", "above_valence_band_eV": 0.06, "below_conduction_band_eV": 1.51}, {"charges": "+2/+1", "above_valence_band_eV": 0.59, "below_conduction_band_eV": 0.98}, {"charges": "+1/0", "above_valence_band_eV": null, "below_conduction_band_eV": null}], "capture_of_a_carrier": {"check_of_the_relaxation_energy": {"method": "r²SCAN+rVV10 in VASP, on its own structures, corrected for each cell's size", "in_the_first_supercell_at_one_k_point_eV": 0.55, "in_128_atoms_with_four_k_points_eV": 0.56}, "charge_before": 2, "captures": "electron", "zero_phonon_line_eV": 0.98, "relaxation_energy_eV": 0.65, "mean_phonon_energy_meV": null, "huang_rhys_factor": null, "classical_barrier_to_nonradiative_capture_eV": null, "emission_peak_if_radiative_eV": null, "emission_width_at_300_K_eV": null}}}, "DD-RSH-CAM": {"method": {"name": "DD-RSH-CAM supercell at one k-point, with the atoms relaxed from where r²SCAN+rVV10 left them after a search in PBEsol, and corrected for its size, with r²SCAN+rVV10's changes of energy in a larger supercell of 128 atoms at four k-points", "program": "Our DFT code, after the semilocal runs in VASP 6.6.1, with our own scripts for the search, the relaxations and the size correction", "known_error": "As it's run here, against 9 measured levels of interstitials (all in Si or Ge), this method was 0.23 eV off on average, or 20% of the gap (54% at worst), and mostly too high, where guessing mid-gap is 26% off. Any that it didn't find in the gap (2) count as at its edge. That missed our pass mark, since it lacked over a fifth of the levels. It gave no value for 1 more. As it's run here, against 31 measured levels of 4d and 5d metals on a site (21 in Si or Ge), this method was 0.17 eV off on average, or 13% of the gap (32% at worst), and mostly too high, where guessing mid-gap is 25% off. Any that it didn't find in the gap (6) count as at its edge. That passed our mark. It gave no value for 2 more. The tests of the method as it's run here weren't blind: the calculation, and our rules for which values count, were refined after results on those cases had been seen, though nothing was fitted to them."}, "values": {"host_band_gap_eV": 1.96, "stable_charges": [3, 2, 1, 0], "further_charges_may_be_stable": true, "transition_levels": [{"charges": "+3/+2", "above_valence_band_eV": 0.12, "below_conduction_band_eV": 1.84}, {"charges": "+2/+1", "above_valence_band_eV": 0.73, "below_conduction_band_eV": 1.23}, {"charges": "+1/0", "above_valence_band_eV": null, "below_conduction_band_eV": null}], "capture_of_a_carrier": {"check_of_the_relaxation_energy": {"method": "r²SCAN+rVV10 in VASP, on its own structures, corrected for each cell's size", "in_the_first_supercell_at_one_k_point_eV": 0.55, "in_128_atoms_with_four_k_points_eV": 0.56}, "charge_before": 2, "captures": "electron", "zero_phonon_line_eV": 1.23, "relaxation_energy_eV": 0.65, "mean_phonon_energy_meV": null, "huang_rhys_factor": null, "classical_barrier_to_nonradiative_capture_eV": null, "emission_peak_if_radiative_eV": 0.58, "emission_width_at_300_K_eV": null}}}}, "agreement": "The functionals r²SCAN+rVV10, HSE06 and DD-RSH-CAM agree that this defect can turn positive (a donor level), and that it is stable at a charge of +3, +2, +1 and 0. A level counts here however deep it is, and needn't dope the crystal. Further charges may be stable in each. Of the levels that can be compared, (+3/+2) differs most: r²SCAN+rVV10, HSE06 and DD-RSH-CAM put it 11%, 4% and 6% of the way up their gaps, and differ by 7% of the gap. Levels that aren't settled in r²SCAN+rVV10, HSE06 and DD-RSH-CAM are left out of this comparison, and may differ more. These results aren't independent: the hybrids start from r²SCAN+rVV10's structures and spins, or from each other's, and try no other charge, and r²SCAN+rVV10 takes HSE06's band edges.", "formation_energy_from_the_elements_in_mid_gap": {"about": "The guest comes from its element at 0 K, and any atom that it replaces returns to its own, so no compound limits their chemical potentials. The Fermi level is in the middle of HSE06's gap, and each method has its own lowest charge there. The elements have r²SCAN's structures and magnetic orders in each method, but for weak moments and moves worth under 0.05 eV, and any change that r²SCAN found in a larger supercell is added in each. Unless it's noted otherwise, the r²SCAN and rev-vdW-DF2 values are VASP's, shifted by our DFT code's difference from it on single points in r²SCAN. The HSE06 value comes from the same code and supercells as its levels, with no dispersion forces. The rev-vdW-DF2 value comes from single points in VASP on r²SCAN's structures and spins, at each charge within 0.5 eV of the lowest in r²SCAN. HSE06's and rev-vdW-DF2's formation energies haven't been checked against measurements. The charge in mid-gap is +1 in r²SCAN+rVV10, +2 in rev-vdW-DF2.", "r²SCAN+rVV10": {"program": "VASP, shifted towards our DFT code", "charge": 1, "energy_eV": 3.33}, "HSE06": {"no_value": "It isn't settled in this method."}, "rev-vdW-DF2": {"program": "VASP, shifted towards our DFT code", "charge": 2, "energy_eV": 3.95}, "agreement": {"on_the_sign": "they agree", "spread_eV": 0.62, "spread_as_percent_of_the_mean_size": 17}}, "explaining_quantities": {"about": "These are for the first supercell, and the charges that came out stable, except those whose energy is only an estimate. Each functional relaxes from the last one's structure, and stops once it's predicted to gain under 8 meV more (16 in r²SCAN, after its first step), so distances may be a few hundredths of an Å off its own minimum, or still the last one's. One k-point can split bonds that should be equal, by as much as 6% for a soft centre in a narrow gap, and so a splitting of that size doesn't show a real distortion. A guest's move off its site may be false too. Orbitals are Kohn–Sham ones at the supercell's one k-point, which misses the band edges, and count from that functional's own valence-band top with no correction for the cell's charge, so they aren't transition levels. The nearest atoms needn't all be bonded.", "host_band_edges_on_r²SCAN+rVV10's_structure_with_the_mean_potentials_aligned": {"r²SCAN+rVV10": {"valence_band_top_eV": 0.0, "conduction_band_bottom_eV": 1.17}, "HSE06": {"valence_band_top_eV": -0.25, "conduction_band_bottom_eV": 1.32}}, "host_static_permittivity_in_r²SCAN_principal_values": [10.4, 10.4, 10.4], "r²SCAN+rVV10": {"moments_and_shares": "within VASP's atomic spheres", "by_charge": {"+3": {"nearest_atoms_Å": {"Te": [3.04, 3.05, 3.06, 3.1, 3.1, 3.12], "Cd": [3.17, 3.17, 3.17, 3.18]}, "largest_move_of_a_host_atom_Å": 0.37, "the_cell's_moment_μB": 3, "moment_on_the_guest_μB": 2.71, "highest_filled_orbital": {"eV": -0.18, "percent_on_the_guest": 0}, "lowest_empty_orbital": {"eV": 0.72, "percent_on_the_guest": 62}}, "+2": {"nearest_atoms_Å": {"Te": [2.99, 2.99, 2.99, 3.01, 3.44, 3.71], "Cd": [3.07, 3.07, 3.09, 3.11]}, "largest_move_of_a_host_atom_Å": 0.39, "the_cell's_moment_μB": 4, "moment_on_the_guest_μB": 3.25, "highest_filled_orbital": {"eV": 0.08, "percent_on_the_guest": 59}, "lowest_empty_orbital": {"eV": 1.17, "percent_on_the_guest": 62}}, "+1": {"nearest_atoms_Å": {"Te": [2.88, 2.91, 2.93, 2.97], "Cd": [3.14, 3.18, 3.28, 3.3, 3.42, 3.52]}, "largest_move_of_a_host_atom_Å": 0.25, "the_cell's_moment_μB": 5, "moment_on_the_guest_μB": 3.65, "highest_filled_orbital": {"eV": 0.55, "percent_on_the_guest": 61}, "lowest_empty_orbital": {"eV": 2.0, "percent_on_the_guest": 6}}}}, "HSE06": {"moments_and_shares": "Hirshfeld's and Voronoi's, in our DFT code", "by_charge": {"+3": {"nearest_atoms_Å": {"Te": [3.02, 3.02, 3.03, 3.06, 3.06, 3.07], "Cd": [3.17, 3.17, 3.17, 3.17]}, "largest_move_of_a_host_atom_Å": 0.37, "the_cell's_moment_μB": 3, "moment_on_the_guest_μB": 2.77, "highest_filled_orbital": {"eV": -0.22, "percent_on_the_guest": 0}, "lowest_empty_orbital": {"eV": 1.21, "percent_on_the_guest": 43}}, "+2": {"nearest_atoms_Å": {"Te": [2.96, 2.97, 2.97, 2.98, 3.42, 3.65], "Cd": [3.08, 3.08, 3.1, 3.11]}, "largest_move_of_a_host_atom_Å": 0.39, "the_cell's_moment_μB": 4, "moment_on_the_guest_μB": 3.33, "highest_filled_orbital": {"eV": -0.06, "percent_on_the_guest": 36}, "lowest_empty_orbital": {"eV": 1.74, "percent_on_the_guest": 44}}, "+1": {"nearest_atoms_Å": {"Te": [2.85, 2.88, 2.89, 2.94], "Cd": [3.17, 3.21, 3.28, 3.32, 3.41, 3.5]}, "largest_move_of_a_host_atom_Å": 0.22, "the_cell's_moment_μB": 5, "moment_on_the_guest_μB": 3.78, "highest_filled_orbital": {"eV": 0.49, "percent_on_the_guest": 42}, "lowest_empty_orbital": {"eV": 2.45, "percent_on_the_guest": 5}}}}, "DD-RSH-CAM": {"moments_and_shares": "Hirshfeld's and Voronoi's, in our DFT code", "by_charge": {"+3": {"nearest_atoms_Å": {"Te": [3.0, 3.01, 3.02, 3.04, 3.05, 3.06], "Cd": [3.19, 3.19, 3.19, 3.19]}, "largest_move_of_a_host_atom_Å": 0.38, "the_cell's_moment_μB": 3, "moment_on_the_guest_μB": 2.85, "highest_filled_orbital": {"eV": -0.22, "percent_on_the_guest": 0}, "lowest_empty_orbital": {"eV": 1.56, "percent_on_the_guest": 42}}, "+2": {"nearest_atoms_Å": {"Te": [2.96, 2.96, 2.97, 2.97, 3.41, 3.64], "Cd": [3.1, 3.1, 3.11, 3.12]}, "largest_move_of_a_host_atom_Å": 0.4, "the_cell's_moment_μB": 4, "moment_on_the_guest_μB": 3.42, "highest_filled_orbital": {"eV": -0.18, "percent_on_the_guest": 29}, "lowest_empty_orbital": {"eV": 2.13, "percent_on_the_guest": 43}}, "+1": {"nearest_atoms_Å": {"Te": [2.85, 2.88, 2.9, 2.94], "Cd": [3.18, 3.22, 3.29, 3.32, 3.41, 3.5]}, "largest_move_of_a_host_atom_Å": 0.21, "the_cell's_moment_μB": 5, "moment_on_the_guest_μB": 3.88, "highest_filled_orbital": {"eV": 0.38, "percent_on_the_guest": 37}, "lowest_empty_orbital": {"eV": 2.83, "percent_on_the_guest": 5}}}}}, "structure": {"host": {"relaxed_in": "r²SCAN+rVV10", "relaxed_by": "our DFT code", "cell": {"a": 6.517}, "sites": [["Cd", "4a", 0, 0, 0], ["Te", "4c", 0.25, 0.25, 0.25]], "starting_structure": "a measured one from the Crystallography Open Database"}, "defect_in_r²SCAN+rVV10": {"supercell_vectors_Å": [[9.775, 0.0, -9.775], [0.0, 9.775, -9.775], [9.775, 9.775, 0.0]], "the_16_nearest_atoms_from_the_guest_by_charge_Å": {"+3": [["Te", 0.02, -3.04, 0.02], ["Te", 0.03, 0.02, -3.05], ["Te", -3.06, 0.02, 0.03], ["Te", -0.01, 0.03, 3.1], ["Te", 3.1, 0.03, -0.01], ["Te", 0.01, 3.12, 0.01], ["Cd", -1.82, -1.8, 1.87], ["Cd", -1.82, 1.87, -1.8], ["Cd", 1.87, -1.79, -1.82], ["Cd", 1.83, 1.86, 1.82], ["Cd", -1.62, -4.82, -1.63], ["Cd", -1.63, -1.61, -4.84], ["Cd", -4.85, -1.61, -1.62], ["Cd", 4.88, -1.61, 1.65], ["Cd", 1.64, -1.62, 4.88], ["Cd", 1.68, -4.86, 1.68]], "+2": [["Te", -2.98, 0.09, 0.04], ["Te", 0.03, 0.09, -2.99], ["Te", 2.99, 0.09, -0.03], ["Te", -0.02, 0.08, 3.0], ["Cd", -1.69, -1.91, 1.71], ["Cd", 1.7, -1.91, -1.7], ["Cd", -1.6, 2.1, -1.61], ["Cd", 1.63, 2.08, 1.64], ["Te", 0.0, -3.44, 0.0], ["Te", 0.02, 3.71, 0.02], ["Cd", -4.74, -1.48, -1.65], ["Cd", 4.75, -1.49, 1.66], ["Cd", -1.65, -1.48, -4.76], ["Cd", 1.66, -1.48, 4.77], ["Cd", -4.77, 1.72, 1.69], ["Cd", 4.79, 1.72, -1.67]], "+1": [["Te", 1.64, -1.59, 1.75], ["Te", -1.8, -1.55, -1.68], ["Te", 1.55, 1.86, -1.65], ["Te", -1.74, 1.78, 1.63], ["Cd", -0.08, -3.14, 0.02], ["Cd", 3.18, 0.16, 0.01], ["Cd", -0.09, 0.16, -3.27], ["Cd", -0.07, 0.13, 3.3], ["Cd", -3.41, 0.14, 0.0], ["Cd", -0.11, 3.52, 0.01], ["Te", 1.54, -4.75, -1.62], ["Te", 4.77, -1.49, -1.62], ["Te", 1.54, -1.49, -4.86], ["Te", -1.72, -4.76, 1.64], ["Te", 4.78, 1.77, 1.64], ["Te", -1.72, -1.5, 4.89]]}}}, "notes": {"on all the methods": ["Charges from +6 to 0 were calculated, in a supercell of 54 atoms whose images lie 13.8 Å apart. There, at one mean-value k-point, away from Γ, VASP relaxed 167 defect structures with PBEsol, and then, with r²SCAN+rVV10, the best at each charge that the defect held. A relaxation stops, often at its first step in the second functional, once it is predicted to gain under 4 meV more in the first or 8 meV in the second (16 after its first step), and that gain is counted. One that runs out of steps may have up to 50 meV left. The size correction (after Kumagai and Oba) uses a static permittivity of 10.4. Of the structures in PBEsol, 112 began from random places, at charges of +4, +3, +2, +1 and 0, and eight of these came to no usable end. An earlier best structure at each such charge was also relaxed further in PBEsol, towards a tolerance of 0.2 meV. Where PBEsol left other forms near the best there, the lowest few were relaxed in r²SCAN+rVV10 too. Last, nine in PBEsol began from the best structure of a nearby charge. That stage, with its finds carried to nearby charges, lowered the first supercell's own state by 0.06 eV at +3 and 0.23 eV at +1.", "Only its likeliest places and some random ones were calculated, so a lower one may have been missed.", "A guest that takes a host atom's site, and leaves that atom between the others, can count as this defect too, but the search often misses such forms. The values aren't compared with those of the two as separate defects, which may cost less.", "Only the nearest neighbours are listed, so longer bonds may be left out.", "Every value leaves out spin–orbit coupling, which in r²SCAN+rVV10 narrows the host's gap by 0.26 eV (22%).", "The host was relaxed with its symmetry kept. On a coarser k-mesh that both codes took, VASP's gap with the supercell's PAW files differs from our DFT code's in HSE06 by −0.092 eV (−5.8%), and in DD-RSH-CAM by −0.060 eV (−3.1%). The conduction-band bottom is set by our DFT code's gap, so depths below it from VASP's cells would change by as much against VASP's own.", "DD-RSH-CAM's share of exact exchange comes from the electronic permittivity in r²SCAN, and wasn't made self-consistent. Fitted to the screening in the random-phase approximation on r²SCAN's bands, its inverse range is 1.14 Å⁻¹.", "The search can still miss a lower structure. In 91 settled defects of a random sample, twelve further random starting structures at each charge that they held lowered the least energy at some Fermi level by over 0.1 eV in 11, in r²SCAN's first supercell. The median of those falls was 0.4 eV (17% of the gap), and the largest 1.9 eV. Counting unstable charges too, 27 of 424 states fell by over 0.1 eV. This record's search had one more round than was tested there, and how often that still misses a structure wasn't measured.", "At a charge of +3 and +1, the search's last stage replaced its earlier state, for a gain of under 0.5 eV. That earlier state could still be the lower in a larger supercell or a hybrid.", "To scale any error here, 0.1 eV is 6.3% of this crystal's gap in HSE06. The tests and other runs of ours that the methods' notes cite mostly used earlier builds of the programs."], "on r²SCAN+rVV10": ["Aligned by the mean electrostatic potential, HSE06's valence-band top lies 0.25 eV below r²SCAN+rVV10's, and its conduction-band bottom 0.15 eV above r²SCAN+rVV10's, whose gap is 1.17 eV with the supercell's settings. Unless it is said below, a deep level stays put while those edges move, so its depth changes by that edge's shift.", "With r²SCAN+rVV10, VASP also relaxed the states that are stable or nearly so in a larger supercell, of 128 atoms whose images lie 18.4 Å apart, and corrected them likewise. That changed their energies by −0.14 eV at +3, +0.01 eV at +2 and −0.01 eV at +1. In that cell they and the perfect crystal were last relaxed with four k-points in place of one, which by itself changed their energies by up to 0.01 eV. The results include those changes, while the structures and the relaxation that follows a capture are the first cell's. Any other charge takes the change of the nearest one that was repeated. Counting from the valence-band top, the first cell alone gave (+3/+2) at 0.03 eV; (+2/+1) at 0.66 eV; (+1/0) not settled. A still larger cell might move (+3/+2) by up to as much again, either way.", "The level (+1/0) isn't given: a further electron may well be held like the one before it, but this method can't show how deeply. It isn't known whether the defect can turn negative.", "At a charge of +3, with three unpaired electrons and 96% of the atoms' spin on one Mo, it has 6 Te at 3.04 to 3.12 Å and 4 Cd at 3.17 Å. At a charge of +2, with four unpaired electrons and 95% of the atoms' spin on one Mo, it has 5 Te at 2.99 to 3.44 Å and 4 Cd at 3.07 to 3.11 Å. At a charge of +1, with five unpaired electrons and 91% of the atoms' spin on one Mo, it has 4 Te at 2.88 to 2.97 Å and 5 Cd at 3.14 to 3.42 Å.", "At a charge of +2 the defect can capture an electron from the conduction-band bottom, which frees 0.93 eV. The atoms then rearrange, by 29.8 amu^½ Å in mass-weighted distance, and give 0.55 eV to phonons, so the emission peaks at 0.38 eV. Of that relaxation, 0.07 eV is the correction for the cell's size, mostly for the ions' polarisation beyond it. The motion and its forces are only those within the cell. An atom moves by 1.5 Å or more, even to the nearest copy of the final structure. Any error in HSE06's gap passes into these energies. So this capture's relaxation probably includes a step from one well to another, which one pair of parabolas doesn't describe, and no phonon energy, Huang–Rhys factor, barrier or width is given. This isn't the light of a transition within Mo's own d or f shells, which wasn't calculated. By these energies so much of what the capture frees goes to phonons that it would hardly give light, so its peak is only for information. In our tests of an earlier version of this method in GaN, emission peaks were 0.15 to 0.9 eV too low, or 4 to 26% of its gap.", "Where Mo has a partly filled d or f shell, its levels are less sure, since r²SCAN misplaces such a shell. That near the valence-band top, and at so high a charge, (+3/+2) may not lie in the gap at all, given the error of the correction for the cell's size.", "These further numbers aren't settled. By r²SCAN+rVV10's own states, at +6, +5, +4, +3, +2, +1 and 0, (+1/0) lies 0.68 eV inside the conduction band.", "These numbers aren't settled, and are only for information. With the Fermi level at the valence-band top, the formation energy came out at 4.11 eV or less at a charge of 0. A bound isn't a run's energy, but that of the next charge with a weakly bound carrier added.", "With the Fermi level at the valence-band top, the formation energy is 4.68 eV at a charge of +6. By these runs that charge is never stable, and in a larger cell the defect may not keep it.", "At a charge of +4, where it isn't stable, the last carriers may be the band's own, which only so small a cell holds near the defect. The size correction reaches 2.7 eV in the first supercell, so the energy at a charge of +4 and +3 is less sure. The level (+3/+2) lies inside r²SCAN's own valence band, and would leave the gap if it moved with that edge to HSE06's.", "The chemical potentials rest on energies at 0 K in r²SCAN+rVV10, by our DFT code, of the elements, the host and any competing phases, each relaxed within its symmetry and searched for lower magnetic states in small cells. Those phases were picked from lists of known and predicted crystals by earlier calculations and learned potentials' estimates, so one may have been missed. Unmeasured cells that seem to be only the host with a little of the guest weren't counted."], "on HSE06": ["Our DFT code then relaxed the perfect cell and six of the defect's structures in HSE06, on the same lattice but without dispersion forces. The perfect cell's atoms hardly moved. The valence-band top is the perfect cell's highest level, moved by HSE06's step from its k-point to the true top, and the gap of 1.6 eV is HSE06's by our DFT code.", "At each structure's end our DFT code searched for a lower electronic state, with the net spin free. The atoms were held in that search, so it can miss a state that is lower only once they have moved. For the states that count it found none more than 0.03 eV lower.", "With r²SCAN+rVV10, VASP also relaxed the states that are stable or nearly so in a larger supercell, of 128 atoms whose images lie 18.4 Å apart, and corrected them likewise. That changed their energies by −0.14 eV at +3, +0.01 eV at +2 and −0.01 eV at +1. In that cell they and the perfect crystal were last relaxed with four k-points in place of one, which by itself changed their energies by up to 0.01 eV. HSE06 wasn't run in that cell, and its energies at those charges are given the same changes. A still larger cell might move a level by up to as much again, either way. Any other charge takes the change of the nearest one that was repeated.", "As the Fermi level rises through the gap, the defect's charge goes from +3 to +2, then +1, then 0. (+3/+2) lies 0.06 eV above the valence-band top and 1.51 eV below the conduction-band bottom. (+2/+1) lies 0.59 eV above the valence-band top and 0.98 eV below the conduction-band bottom. (+1/0) isn't settled: at a charge of 0, a further electron may well be held like the one before it, but this method can't show by how much. It isn't known whether the defect can turn negative.", "Counting from the valence-band top, the study from r²SCAN+rVV10's energies, in the same gap, has (+3/+2) at 0.17 eV; (+2/+1) at 0.64 eV; (+1/0) not settled.", "At a charge of +3, with three unpaired electrons and 90% of the atoms' spin on one Mo, it has 6 Te at 3.02 to 3.07 Å and 4 Cd at 3.17 Å. At a charge of +2, with four unpaired electrons and 83% of the atoms' spin on one Mo, it has 5 Te at 2.96 to 3.42 Å and 4 Cd at 3.08 to 3.11 Å. At a charge of +1, with five unpaired electrons and 76% of the atoms' spin on one Mo, it has 4 Te at 2.85 to 2.94 Å and 5 Cd at 3.17 to 3.41 Å.", "The defect's own relaxation in HSE06 gained 0.06 eV at +6, 0.03 eV at +4, 0.02 eV at +3, 0.01 eV at +2, 0.01 eV at +1 and 0.02 eV at 0.", "At a charge of +2 the defect can capture an electron from the conduction-band bottom, which frees 0.98 eV. The atoms then rearrange, by 29.8 amu^½ Å in mass-weighted distance, and give 0.65 eV to phonons, so the emission peaks at 0.34 eV. Of that relaxation, 0.07 eV is the correction for the cell's size, mostly for the ions' polarisation beyond it. The motion and its forces are only those within the cell. An atom moves by 1.5 Å or more, even to the nearest copy of the final structure. Any error in HSE06's gap passes into these energies. So this capture's relaxation probably includes a step from one well to another, which one pair of parabolas doesn't describe, and no phonon energy, Huang–Rhys factor, barrier or width is given. This isn't the light of a transition within Mo's own d or f shells, which wasn't calculated. By these energies so much of what the capture frees goes to phonons that it would hardly give light, so its peak is only for information. This hybrid's light, as it's calculated here, wasn't checked against measurement.", "Where Mo has a partly filled d or f shell, its levels are less sure, since its starting structures and spins come from semilocal functionals, and a hybrid too can misplace such a shell. That near the valence-band top, and at so high a charge, (+3/+2) may not lie in the gap at all, given the error of the correction for the cell's size.", "These further numbers aren't settled. By HSE06's own states, at +6, +4, +3, +2, +1 and 0, (+1/0) lies 1.00 eV inside the conduction band."], "on DD-RSH-CAM": ["Our DFT code then relaxed the perfect cell and six of the defect's structures in DD-RSH-CAM, on the same lattice but without dispersion forces. The perfect cell's atoms hardly moved. The valence-band top is the perfect cell's highest level, moved by DD-RSH-CAM's step from its k-point to the true top, and the gap of 2.0 eV is DD-RSH-CAM's by our DFT code. DD-RSH-CAM's share of exact exchange falls from 100% at short range to 13% at long range, which is the inverse of the crystal's electronic permittivity, and is half way between at 0.4 Å.", "At each structure's end our DFT code searched for a lower electronic state, with the net spin free. The atoms were held in that search, so it can miss a state that is lower only once they have moved. At a charge of +6 it found a state 0.09 eV lower, with a net moment of 0.0 μB, which isn't counted, since a carrier is in a band or a wide orbital there, which gains too much by exchange with itself in so small a cell.", "With r²SCAN+rVV10, VASP also relaxed the states that are stable or nearly so in a larger supercell, of 128 atoms whose images lie 18.4 Å apart, and corrected them likewise. That changed their energies by −0.14 eV at +3, +0.01 eV at +2 and −0.01 eV at +1. In that cell they and the perfect crystal were last relaxed with four k-points in place of one, which by itself changed their energies by up to 0.01 eV. DD-RSH-CAM wasn't run in that cell, and its energies at those charges are given the same changes. A still larger cell might move a level by up to as much again, either way. Any other charge takes the change of the nearest one that was repeated.", "As the Fermi level rises through the gap, the defect's charge goes from +3 to +2, then +1, then 0. (+3/+2) lies 0.12 eV above the valence-band top and 1.84 eV below the conduction-band bottom. (+2/+1) lies 0.73 eV above the valence-band top and 1.23 eV below the conduction-band bottom. (+1/0) isn't settled: at a charge of 0, a further electron may well be held like the one before it, but this method can't show by how much. It isn't known whether the defect can turn negative.", "Counting from the valence-band top, the study from r²SCAN+rVV10's energies, in HSE06's gap of 1.6 eV, has (+3/+2) at 0.17 eV; (+2/+1) at 0.64 eV; (+1/0) not settled. That puts (+3/+2) 1.40 eV and (+2/+1) 0.93 eV below HSE06's conduction-band bottom.", "At a charge of +3, with three unpaired electrons and 92% of the atoms' spin on one Mo, it has 6 Te at 3.00 to 3.06 Å and 4 Cd at 3.19 Å. At a charge of +2, with four unpaired electrons and 85% of the atoms' spin on one Mo, it has 5 Te at 2.96 to 3.41 Å and 4 Cd at 3.10 to 3.12 Å. At a charge of +1, with five unpaired electrons and 78% of the atoms' spin on one Mo, it has 4 Te at 2.85 to 2.94 Å and 5 Cd at 3.18 to 3.41 Å.", "The defect's own relaxation in DD-RSH-CAM gained 0.08 eV at +6, 0.04 eV at +4, 0.03 eV at +3, 0.02 eV at +2, 0.02 eV at +1 and 0.01 eV at 0.", "At a charge of +2 the defect can capture an electron from the conduction-band bottom, which frees 1.23 eV. The atoms then rearrange, by 30.0 amu^½ Å in mass-weighted distance, and give 0.65 eV to phonons, so the emission peaks at 0.58 eV. Of that relaxation, 0.07 eV is the correction for the cell's size, mostly for the ions' polarisation beyond it. The motion and its forces are only those within the cell. An atom moves by 1.5 Å or more, even to the nearest copy of the final structure. Any error in DD-RSH-CAM's gap passes into these energies. So this capture's relaxation probably includes a step from one well to another, which one pair of parabolas doesn't describe, and no phonon energy, Huang–Rhys factor, barrier or width is given. This isn't the light of a transition within Mo's own d or f shells, which wasn't calculated. This hybrid's light, as it's calculated here, wasn't checked against measurement.", "Where Mo has a partly filled d or f shell, its levels are less sure, since its starting structures and spins come from semilocal functionals, and a hybrid too can misplace such a shell. That near the valence-band top, and at so high a charge, (+3/+2) may not lie in the gap at all, given the error of the correction for the cell's size.", "These further numbers aren't settled. By DD-RSH-CAM's own states, at +6, +4, +3, +2, +1 and 0, (+1/0) lies 1.14 eV inside the conduction band."]}, "run_times": ["HSE06 single point, with a search for lower states, in our DFT code, 2 runs (54 to 55 atoms): 442 to 531 s each on 8 vCPUs (AMD EPYC, Intel Xeon).", "HSE06 relaxation, with a search for lower states, in our DFT code, 8 runs (54 to 55 atoms): 151 to 3,031 s each on 8 vCPUs (AMD EPYC, Intel Xeon).", "HSE06 band edges of the host in our DFT code (2 atoms): 4 s on 16 vCPUs (AMD EPYC).", "DD-RSH-CAM single point, with a search for lower states, in our DFT code, 2 runs (54 to 55 atoms): 421 to 529 s each on 8 vCPUs (AMD EPYC).", "DD-RSH-CAM relaxation, with a search for lower states, in our DFT code, 8 runs (54 to 55 atoms): 184 to 3,878 s each on 8 vCPUs (AMD EPYC, Intel Xeon).", "DD-RSH-CAM band edges of the host in our DFT code (2 atoms): 7 s on 16 vCPUs (AMD EPYC).", "HSE06 single point of a reference in our DFT code (1 atoms): 11 s on 8 vCPUs (AMD EPYC).", "r²SCAN+rVV10 single point, with a search for lower states, in our DFT code, 4 runs (54 to 55 atoms): 64 to 117 s each on 8 vCPUs (AMD EPYC).", "r²SCAN+rVV10 single point of a reference in our DFT code (1 atoms): 4 s on 8 vCPUs (AMD EPYC)."]}